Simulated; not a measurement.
{"property": "capture of carriers at a defect's level", "host": "β-Ga₂O₃", "formula": "Ga2O3", "space_group": "C2/m", "defect": "C on a site of O next to Ge on a site of Ga", "symbol": "C_O–Ge_Ga", "level": "(+3/+2)", "lies_on": "site 1 of Ga's 2 kinds (4 O at a mean 1.84 Å in the crystal) and site 3 of O's 3 kinds (3 Ga at a mean 1.87 Å in the crystal)", "method": "Every value is calculated by DFT, and not measured, in our plane-wave PAW DFT code. Each is under its method's name: the screened hybrid HSE06; DD-r²SCAN, which is r²SCAN with a share of 1/ε∞ = 0.265 of unscreened exact exchange; the middle-range hybrid HISS; or plain r²SCAN, whose gap is too narrow. The cell has 170 sites, on r²SCAN's lattice, with one mean-value k-point and smooth cutoffs centred on 510 eV (HSE06 and HISS) and 540 eV (DD-r²SCAN and r²SCAN). Each charge's start came from a search of many sites, shapes and spins in r²SCAN and HSE06, on an earlier build. HSE06 relaxed those starts. To find two states that a downhill path joins, one charge's structure is then given the other charge and relaxed. Each method relaxed both states at those spins, and followed each along the line through the minima, with closed shells kept unpolarised. Lower electronic states were searched for at both minima's structures, and not at the other points. The points take a looser SCF tolerance than the default, which moved a test's energy by under 0.2 meV. Where the carrier leaves its orbital on the defect, the difference of the two curves is extended as a straight line. Levels have Kumagai and Oba's correction (Phys. Rev. B 89, 195205), and count from that method's own band edges. The ions beyond the cell are added, as a second vibration that a point charge displaces, to the relaxation energies, Huang–Rhys factors, light, barriers and cross-sections. Cross-sections follow Alkauskas, Yan and Van de Walle (Phys. Rev. B 90, 075202), on each method's anharmonic curves. All take HSE06's electron–phonon coupling with the bands within 26 meV of the edge, uncorrected for the cell's charge, and a point charge's Sommerfeld factor at HSE06's harmonic mean mass. That analysis is by our own code. There is no spin–orbit coupling, dispersion term, vibrational entropy or narrowing of the gap by vibrations.", "lab_check": {"result": "This kind missed most of the marks that were set before it was compared with measurements. Only its levels passed. The figures are HSE06's, mostly for Si, Ge and GaN, and no gate oxide or silicon nitride was checked.", "levels": "Passed in HSE06 and DD-r²SCAN, and missed in the other two. 55 of 57 were found, and missed by 0.13 eV on average (10% of the gap), and by up to 0.67. DD-r²SCAN's missed by 0.13, HISS's by 0.18 and r²SCAN's by 0.28. Differences within a host missed by 0.14 eV, which is 90% of their mean size, though those over 0.2 eV had the right sign in 93% of pairs. The only three in oxides (Ga₂O₃ and ZnO) were all about 0.4 eV too shallow (34 to 71% of their depth). HSE06's gaps of GaN and AlN are 8% too narrow, and the other hybrids' 5 to 16% too wide. Oxides' gaps may be further off.", "relaxation_energies": "Missed. 20 were too large by 0.17 eV on average (53% of the measured mean), as an offset and not a factor, and the other hybrids' were larger still. In GaN about 0.07 eV of that comes from how the measured ones are defined. Changes within a host were good to 28%, and those over 0.1 eV had the right sign in 96% of pairs. Ten phonon energies were 37% too low, largely as they leave out the ions beyond the cell.", "light": "Missed. All 16 energies were too low, by 0.45 eV on average (17%; DD-r²SCAN's missed by 12% and HISS's by 11%) and by up to 1.3 in ZnO, though changes over 0.2 eV within a host all had the right sign. Ten widths in GaN were within 11% on average, but their order was unreliable.", "cross_sections": "Missed badly. 30 of 44 got a value. The 16 that release under three times their relaxation energy were off by a median factor of 10, and by up to 10⁵. The other 14 were off by a median factor of about 6,000, and by up to 10¹⁰ or more, nearly all too low, as were all 7 at attractive centres.", "barriers": "Missed. The cross-sections' own had a value for only 11, which missed by 0.02 eV on average, or as much as their size. Of the 16 classical barriers on the curves, 8 were under 0.1 eV, and the rest were 0.12 to 2.3 eV. So a high barrier or a small cross-section here doesn't show that the real capture is slow."}, "known_error": "A random sample, of 69 levels of 25 defects, was repeated in HSE06 in a cell about twice as large, at one k-point. In gaps over 2 eV the levels moved by 0.3% of the gap on average, the relaxation energies by 1.5% of their mean and the barriers by 5% of theirs. In narrower gaps those were 1.3%, 7% and 27%, the last mostly in a few cases. Cross-sections typically moved under twofold, but at worst by over 10⁵ (in Ge). By the later, fuller set of those repeats, about one in nine distances between the minima, and one in seven Huang–Rhys factors, moved by 10% or more. Searching 26 crossings in all coordinates changed their barriers by about 20% of their mean, and lowered 5 by over 0.1 eV. In a small cell, VASP's HSE06 repeated 172 sums of the two relaxation energies to 0.3% of their mean in the wider gaps, and to 0.5% in the narrower. In one more it ended in another electronic state, and was 55% higher. A barrier that rests on an extended curve is rough. Searching 61 defects again, with three times the random moves, found a lower state at 7 of their 183 stable charges (4%).", "definitions": "Q is the mass-weighted distance along the straight line from the higher charge's minimum (x = 0) to the lower's (x = 1). A charge's relaxation energy is its energy at the other's structure above its own minimum. Its phonon energy is from the cell's curvature along Q about that minimum, and its Huang–Rhys factor counts the phonons in its relaxation. A barrier on the curves is the least classical energy at which the two states meet, with the carrier at its band's edge. Tunnelling or a crossing off the line can make a real activation energy far lower, and a repulsive centre's field adds to it. Marcus's is (released − λ)²/4λ, for the mean relaxation energy λ, where the two are within twofold. A capture is inverted if it releases more than the final charge's relaxation energy. Light's energies are vertical ones, between the level and that band's edge. They're given where they lie in the gap and both charges keep the carrier on the defect, and don't show that it glows. A width is at half height, for a Gaussian. It takes one vibration along the line for all those in the cell, and so is narrower than they would give wherever soft and stiff ones both take part. A cross-section is for direct capture by many phonons alone, into one final structure, and is the coefficient over √(3kT/m), with the density-of-states mass. It leaves out capture through excited or hydrogen-like states, other vibrations, Auger capture and light, so a real one can be far larger. The carrier is taken to be in its band, though many oxides trap holes by themselves. A host's atom between the sites, with an empty site beside it, has sometimes just swung aside by about 1 Å, with its bonds whole. A small v is a vacancy.", "notes_with_values_in_HSE06_unless_they_name_another_method": ["In this host HSE06 traps a hole with no defect, about 0.24 eV from its band's edge. So a defect binds one only by as much as its level is deeper than that.", "Some of these results are doubtful; see the notes after them."], "band_gap_eV": {"HSE06": 4.21, "DD-r²SCAN": 5.54, "HISS": 5.39, "r²SCAN": 3.02}, "level_above_valence_band_eV": {"HSE06": 0.87, "DD-r²SCAN": 1.45, "HISS": 1.46, "r²SCAN": -0.04}, "distance_between_the_minima_u½Å": {"HSE06": 3.61, "DD-r²SCAN": 3.57, "HISS": 3.59, "r²SCAN": 3.48}, "longest_move_of_an_atom_Å": {"HSE06": 0.24, "DD-r²SCAN": 0.23, "HISS": 0.23, "r²SCAN": 0.24}, "part_of_each_relaxation_energy_from_ions_beyond_the_cell_eV": 0.3, "states": [{"charge": 3, "net_spin_μB": 0, "structure_in_HSE06": "One C lies 0.89 Å from a 3-fold site of O, with 1 O at 1.28 Å, 1 Ge at 1.99 Å and 1 Ga at 2.01 Å. One Ge lies on a 4-fold site of Ga, with 3 O at 1.75 to 1.79 Å and 1 C at 1.99 Å. Those two atoms are 1.99 Å apart. Of the host's other atoms, these have drawn apart: Ga–O from 1.94 to 2.60 Å.", "relaxation_is_a_rough_one_from_an_extended_curve_in": "r²SCAN", "relaxation_energy_eV": {"HSE06": 1.38, "DD-r²SCAN": 1.51, "HISS": 1.6, "r²SCAN": 1.09}, "phonon_energy_meV": {"HSE06": 28, "DD-r²SCAN": 29, "HISS": 30, "r²SCAN": 26}, "Huang_Rhys_factor": {"HSE06": 43.0, "DD-r²SCAN": 45.0, "HISS": 47.0, "r²SCAN": 34.0}}, {"charge": 2, "net_spin_μB": 1, "structure_in_HSE06": "One C lies 0.73 Å from a 3-fold site of O, with 1 O at 1.42 Å, 1 Ge at 1.94 Å and 2 Ga at 2.00 to 2.30 Å. One Ge lies on a 4-fold site of Ga, with 3 O at 1.76 to 1.80 Å and 1 C at 1.94 Å. Those two atoms are 1.94 Å apart.", "relaxation_energy_eV": {"HSE06": 1.67, "DD-r²SCAN": 1.74, "HISS": 1.78, "r²SCAN": 1.52}, "phonon_energy_meV": {"HSE06": 30, "DD-r²SCAN": 31, "HISS": 32, "r²SCAN": 29}, "Huang_Rhys_factor": {"HSE06": 49.0, "DD-r²SCAN": 50.0, "HISS": 51.0, "r²SCAN": 46.0}}], "electron_capture": {"reaction": "C_O–Ge_Ga(+3) + e⁻ → C_O–Ge_Ga(+2)", "centre": "attractive", "energy_released_eV": {"HSE06": 3.34, "DD-r²SCAN": 4.1, "HISS": 3.93, "r²SCAN": 3.07}, "barrier_rests_on_an_extended_curve_in": "HSE06, DD-r²SCAN and r²SCAN", "Marcus's_barrier_eV": {"HSE06": 0.53, "DD-r²SCAN": 0.94, "HISS": 0.74, "r²SCAN": 0.59}, "emitted_light_eV": {"HSE06": 1.66, "DD-r²SCAN": 2.35, "HISS": 2.15, "r²SCAN": 1.54}, "its_width_at_0_K_eV": {"HSE06": 0.59, "DD-r²SCAN": 0.61, "HISS": 0.61, "r²SCAN": 0.58}, "doubts_on_the_cross_section": "With the coupling at C_O–Ge_Ga(+3) instead, HSE06 gives 1.3e-19 cm². An attractive centre often captures much faster through its hydrogen-like states.", "direct_multiphonon_cross_section_at_300_K_cm²": {"HSE06": 1.5e-18, "DD-r²SCAN": 5.5e-23, "HISS": 1.7e-21, "r²SCAN": 5.7e-18}, "its_range_among_the_hybrids_in_decades": 4.4, "in_HSE06": {"coupling_eV_per_u½Å": 0.02, "coupling_taken_at": "C_O–Ge_Ga(+2)", "Sommerfeld_factor_at_300_K": 23.0, "coefficient_at_300_K_cm³_per_s": 3.4e-11, "cross_section_cm²": {"150 K": 1.2e-19, "450 K": 1.2e-17}, "its_activation_energy_near_300_K_eV": 0.13}}, "hole_capture": {"reaction": "C_O–Ge_Ga(+2) + h⁺ → C_O–Ge_Ga(+3)", "centre": "repulsive", "energy_released_eV": {"HSE06": 0.87, "DD-r²SCAN": 1.45, "HISS": 1.46, "r²SCAN": -0.04}, "barrier_on_the_curves_eV": {"HSE06": 0.06, "DD-r²SCAN": 0.0, "HISS": 0.0}, "Marcus's_barrier_eV": {"HSE06": 0.07, "DD-r²SCAN": 0.0, "HISS": 0.01, "r²SCAN": 0.35}, "absorbed_light_that_frees_the_carrier_eV": {"HSE06": 2.55, "DD-r²SCAN": 3.19, "HISS": 3.24, "r²SCAN": 1.48}, "doubts_on_the_cross_section": "A point charge overstates the repulsion of so heavy or weakly screened a carrier.", "direct_multiphonon_cross_section_at_300_K_cm²": {"HSE06": 2.7e-24, "DD-r²SCAN": 2.6e-23, "HISS": 2.1e-23, "r²SCAN": "under 1e-24"}, "its_range_among_the_hybrids_in_decades": 1.0, "in_HSE06": {"coupling_eV_per_u½Å": 0.013, "coupling_taken_at": "C_O–Ge_Ga(+3)", "Sommerfeld_factor_at_300_K": 2.8e-09, "coefficient_at_300_K_cm³_per_s": 1.6e-17, "cross_section_cm²": {"150 K": "under 1e-24", "450 K": 6.2e-23}, "its_activation_energy_near_300_K_eV": 0.22}}, "agreement_between_methods": {"the_level_lies": {"in the gap's lower half": "HSE06, DD-r²SCAN and HISS", "outside the gap": "r²SCAN"}, "the_lower_barrier_on_the_curves_is": {"the hole's": "HSE06, DD-r²SCAN and HISS", "neither, within 0.05 eV or both too high": "r²SCAN"}, "the_electron's_capture_is": {"inverted": "HSE06, DD-r²SCAN, HISS and r²SCAN"}, "the_hole's_capture_is": {"not inverted": "HSE06, DD-r²SCAN, HISS and r²SCAN"}, "range_of_λ_among_the_hybrids_as_percent_of_its_mean": 10}, "atoms_in_HSE06": {"orbital_that_takes_the_carrier": "By Löwdin's projections at x = 0.5 and one k-point, which can make like atoms differ, it has 54% on C1 (mostly p) and 13% on O1 (mostly p), and 1% on the half of the atoms that is furthest from the defect.", "bonds_and_near_distances_that_change_most_Å_from_+3_to_+2": ["Ga2–C1 2.731 → 2.304", "Ga4–O1 2.600 → 2.324", "C1–O1 1.276 → 1.421", "O4–Ga4 2.324 → 2.202", "Ga5–O1 2.172 → 2.054", "Ga3–O1 2.096 → 2.018"], "columns": "atom | place at x = 0, in Å from the defect's middle | move to x = 1, in Å | moments at x = 0 and 1, in μB | Bader charges likewise", "nearest_atoms": ["C1 | 0.30 0.81 0.49 | 0.22 -0.01 -0.09 | 0.00 0.49 | 0.21 -0.35", "Ge1 | -0.30 -0.81 -0.49 | 0.03 0.06 0.02 | 0.00 0.04 | 2.29 2.27", "O1 | 0.42 0.78 1.76 | -0.09 0.01 0.05 | 0.00 0.09 | -1.27 -1.24", "O2 | 0.67 -2.25 -0.30 | -0.01 0.02 0.00 | 0.00 0.00 | -1.31 -1.32", "O3 | -0.66 -0.68 -2.20 | 0.00 0.00 0.01 | 0.00 0.00 | -1.31 -1.32", "O4 | -1.68 -0.76 0.64 | 0.01 0.00 0.01 | 0.00 0.02 | -1.31 -1.33", "Ga1 | -0.32 2.45 -0.51 | 0.07 -0.05 0.00 | 0.00 0.04 | 1.86 1.84", "Ga2 | 2.98 0.83 -0.01 | -0.19 0.02 0.05 | 0.00 0.09 | 1.99 1.97", "O5 | 2.55 -0.68 1.38 | -0.02 -0.04 0.05 | 0.00 0.05 | -1.32 -1.32", "Ga3 | 1.31 -0.85 2.72 | -0.10 0.07 -0.01 | 0.00 0.01 | 1.97 1.97", "Ga4 | -2.14 0.91 2.19 | 0.17 -0.04 -0.09 | 0.00 0.01 | 2.00 2.02", "Ga5 | 1.31 2.50 2.74 | -0.10 -0.08 -0.03 | 0.00 0.01 | 1.96 1.97"]}, "curves_in_HSE06": {"columns": "x | Q in u½Å | the cell's energy in eV above its own minimum, of C_O–Ge_Ga(+3) | of C_O–Ge_Ga(+2). Brackets mark a point that the curve leaves out, as one charge's electrons are changing their state there or before it, and a dash one that wasn't obtained.", "points": ["-1.51 | -5.46 | 2.597 | –", "-1.09 | -3.95 | 1.388 | –", "-0.71 | -2.55 | 0.593 | (3.571)", "-0.34 | -1.24 | 0.142 | 2.388", "0.00 | 0.00 | 0.000 | 1.377", "0.25 | 0.90 | 0.075 | 0.789", "0.50 | 1.81 | 0.295 | 0.355", "0.75 | 2.71 | 0.641 | 0.089", "1.00 | 3.61 | 1.087 | 0.000", "1.31 | 4.75 | 1.736 | 0.141", "1.65 | 5.95 | (2.465) | 0.606", "1.97 | 7.13 | (3.285) | 1.432", "2.28 | 8.24 | – | 2.667"]}, "host_crystal": {"primitive_cell_Å": ["0.0000 3.0398 0.0000", "-1.3888 0.0000 5.6410", "6.1283 -1.5199 0.0022"], "supercell_matrix": [[-2, -2, -1], [-4, 1, 0], [1, -1, -2]], "nearest_image_Å": 12.6, "means_over_directions_in_r²SCAN": {"optical_permittivity": 3.78, "static_permittivity": 11.0, "mean_longitudinal_optical_phonon_meV": 80}, "masses_of_one_band_and_valley_in_HSE06": {"electron": {"density_of_states": 0.27, "harmonic_mean": 0.27}, "hole": {"density_of_states": 3.7, "harmonic_mean": 3.6}}}, "notes_on_the_results": {"notes_with_values_in_HSE06_unless_they_name_another_method": ["This C_O–Ge_Ga(+3) lies 1.37 eV above the lowest that was found at that charge, which lies on site 1 of Ga's 2 kinds (4 O at a mean 1.84 Å in the crystal) and site 2 of O's 3 kinds (4 Ga at a mean 2.01 Å in the crystal). The level between the two charges' lowest states, which needs a change of site, is at 2.25 eV from the valence band's edge.", "At the other charge's structure C_O–Ge_Ga(+3) has a lower electronic state than the one whose values are given: by 0.09 eV in DD-r²SCAN (net spin 0 μB).", "C_O–Ge_Ga(+2) is never the lowest charge (a negative U), by at least 0.46 eV: +3 and +1 are equal at 1.78 eV from the valence band's edge, though their lowest states and its own aren't all on one kind of site.", "In the search for starts this pair at +3 and +2 lay above its separated parts at every Fermi level, so there it isn't bound, and would last only while they can't move.", "In r²SCAN the level lies outside the gap, so one of the two charges would give up its carrier to a band."]}, "run_times": ["HSE06 relaxation and search for lower electronic states in our DFT code, 4 runs (170 atoms): 26 to 31 s each on one H100.", "HSE06 in our DFT code: both charges' relaxations, the points of both curves, and the searches for lower electronic states (170 atoms): 197 s on one H100.", "HSE06 relaxation of the perfect supercell, and band edges in the primitive cell, in our DFT code (170 atoms): 19 s on one H200.", "HSE06 electron–phonon couplings with the band edges in our DFT code (170 atoms): 154 s on one H100.", "DD-r²SCAN in our DFT code: both charges' relaxations, the points of both curves, and the searches for lower electronic states (170 atoms): 286 s on one H100.", "DD-r²SCAN relaxation of the perfect supercell, and band edges in the primitive cell, in our DFT code (170 atoms): 17 s on one H200.", "HISS in our DFT code: both charges' relaxations, the points of both curves, and the searches for lower electronic states (170 atoms): 296 s on one H100.", "HISS relaxation of the perfect supercell, and band edges in the primitive cell, in our DFT code (170 atoms): 51 s on one H200.", "r²SCAN in our DFT code: both charges' relaxations, the points of both curves, and the searches for lower electronic states (170 atoms): 875 s on 32 vCPUs (Intel Xeon 6975P-C).", "r²SCAN relaxation of the perfect supercell, and band edges in the primitive cell, in our DFT code (170 atoms): 20 s on 32 vCPUs (AMD EPYC)."]}